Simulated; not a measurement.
{"title": "Diffusion of Re through PtAl₂, by Al vacancies", "series": ["Guests in PtAl₂, on the Al site", "Re in intermetallic compounds, on a host atom's site"], "method": "Plane-wave PAW DFT in our DFT code, in a neutral periodic cell of the ideal crystal, of fixed size, at 0 K, with no zero-point energy or spin–orbit coupling. The learned potential PET-OMat-S 1.0 proposed starting structures, and gives none of the values. r²SCAN relaxed them with quicker settings: a 2×2×2 k-mesh, a smearing of 0.2 eV, coarser grids, larger cores for a host's late metals, and plane waves that fade out around 390 eV. r²SCAN's energies are single points at those structures, on a 6×6×6 mesh (interpolated from a coarser one) with that cutoff at 570 eV and a search for lower electronic and magnetic states, and are extrapolated from a smearing of 0.1 eV to none. PBEsol, RPBE and optB86b-vdW gave single points on the coarse mesh, with spin only where r²SCAN has moments and with those structures stretched to each one's own lattice, and take r²SCAN's correction for the mesh.", "search": "The potential found 21 forms and tried 127 paths between them. r²SCAN then made 24 relaxations, screened the saddles that could matter by single points, and made 24 climbing-image elastic bands, from bent starts. No saddle's vibrations were calculated. The search allows one vacancy, within 5.4 Å of the guest, and at most one host atom on a wrong site, so it leaves out clusters of vacancies. This is diffusion through the perfect lattice, while in a real film grain boundaries are often much faster.", "definitions": "The migration barrier is the highest saddle of the lowest path found on which the guest can travel without end, over the defect's lowest form. The pair has to travel as a whole, so the vacancy must also get round the guest, or leave it and come back. A binding energy is positive where the two attract. The activation energies are the highest saddle over the lone guest on its site, with and without the cost of making the vacancy, and hold at low temperature while few guests are paired. But where a vacancy costs less than the binding energy, most guests on these sites are paired in equilibrium, so the one with equilibrium vacancies counts from the pair, and equals the migration barrier. Clusters aren't allowed for. A guest that prefers another sort of site has to pay that difference too. A removed host atom goes to a reservoir at either of two limits. Each is where the host meets that pure element (face-centred cubic Pt; face-centred cubic Al) or, if that comes first, where the other element's vacancies cost nothing. Each method has its own limits, which are named as in r²SCAN. These are outer bounds, which ignore antisites, the host's other compounds and any that the guest would form. A relaxation volume is by how much the defect would swell a free crystal, and directions are on the conventional cell's three axes.", "known_errors": "Against measurements, the main method's activation energies with equilibrium vacancies, taken at a pure element's chemical potential or midway between the two and not at these records' narrower limits, were 51% off on average (2.25 eV, and at worst 101% too high, for Mo in MoSi₂) for 10 cases in TiC, ZrC, NbC, NiAl, MoSi₂, TiSi₂, CoSi₂ and TiN, and 9 were too high. That misses our mark for the values. The other functionals erred alike. The cell's size and the search's limits explain a part. The rest, which wasn't tested, is probably that real samples are off stoichiometry, and diffuse by clusters of defects or along boundaries. So diffusion in a real film may be many decades faster. The barrier wasn't checked apart from the other terms. In tests, a final mesh 1.6 times as dense moved 9 barriers by 0.01 eV on average (0.4% of their size, and 0.03 eV at most), and 21 vacancies' formation energies by 0.03 eV on average (1.4% of their size, and 0.13 eV at most). Cells of twice the size moved 14 barriers by 0.09 eV on average (3.0% of their size, and 0.39 eV at most), and 12 vacancies' formation energies by 0.07 eV on average (2.3% of their size, and 0.29 eV at most). VASP in our DFT code's place moved 7 barriers by 0.01 eV on average (0.3% of their size, and 0.02 eV at most), and 4 vacancies' formation energies by 0.01 eV on average (0.3% of their size, and 0.02 eV at most). The search can miss a lower path or form. Of 53 routes that a test searched again, twice as hard and with other potentials, 4 ended with a saddle or a resting form over 0.1 eV lower, and 2 with one that much higher, by up to 23% of the barrier. Binding energies are less sure in proportion. The denser mesh moved 7 of them by 0.03 eV on average (9% of their size, and 0.06 eV at most), and the larger cells moved 10 by 0.04 eV (10%, and 0.14 eV at most).", "doubts": ["Some of these results are doubtful; see the notes after them."], "host": {"name": "PtAl₂", "structure": "fluorite", "space_group": "Fm-3m (225)", "r²SCAN lattice constants, Å": [5.906, 5.906, 5.906], "r²SCAN bulk modulus, GPa": 141, "supercell": "96 sites, at least 11.81 Å from their images", "formation energy, eV per atom": {"r²SCAN": -0.97, "PBEsol": -0.87, "RPBE": -0.88, "optB86b-vdW": -0.88}, "r²SCAN mean Bader charges, e": {"Pt": -4.03, "Al": 2.02}, "r²SCAN chemical potentials, in eV from the pure elements'": {"Pt-rich": {"Pt": 0.0, "Al": -1.45}, "Al-rich": {"Pt": -2.9, "Al": 0.0}}}, "values": {"migration barrier, eV": {"r²SCAN": 2.3, "PBEsol": 2.1, "RPBE": 2.14, "optB86b-vdW": 2.07}, "vacancy's formation energy, eV": {"against pure Al": {"r²SCAN": 2.47, "PBEsol": 2.51, "RPBE": 2.12, "optB86b-vdW": 2.34}, "Pt-rich": {"r²SCAN": 1.02, "PBEsol": 1.21, "RPBE": 0.8, "optB86b-vdW": 1.01}, "Al-rich": {"r²SCAN": 2.47, "PBEsol": 2.51, "RPBE": 2.12, "optB86b-vdW": 2.34}}, "activation energy with equilibrium vacancies, eV": {"Pt-rich": {"PBEsol": 2.87, "RPBE": 2.42, "optB86b-vdW": 2.65}, "Al-rich": {"PBEsol": 4.17, "RPBE": 3.73, "optB86b-vdW": 3.97}}, "r²SCAN binding energy of a pair 5.11 Å apart, partly with the quicker settings, eV": 0.01, "the path's highest hop that moves the guest": {"in which": "the guest moves 2.47 Å", "its top over the lowest pair, eV": {"r²SCAN": 2.3, "PBEsol": 2.15, "RPBE": 2.14, "optB86b-vdW": 2.07}}, "directions": "That barrier is for travel in all three dimensions."}, "rates": {"about": "Each is log₁₀ of a rate in s⁻¹, as ν exp(−E/kT) with that functional's energy. ν is 3 THz, the frequency in a sine-shaped well of the limiting hop's r²SCAN height, length and mass. That leaves out the entropy and the number of equivalent hops, which can add two or more decades, and an error of 0.1 eV is 0.75 decades at 400 °C.", "one pair's passages over the highest saddle": {"100 °C": {"r²SCAN": -18.5, "PBEsol": -15.9, "RPBE": -16.4, "optB86b-vdW": -15.5}, "400 °C": {"r²SCAN": -4.7, "PBEsol": -3.3, "RPBE": -3.5, "optB86b-vdW": -3.0}, "800 °C": {"r²SCAN": 1.7, "PBEsol": 2.6, "RPBE": 2.4, "optB86b-vdW": 2.7}}}, "the lowest form, in r²SCAN": {"form": "The guest lies off the sites, 2.54 Å from the nearest. Empty sites: Al (2.5 Å from the guest), Al (6.4 Å from the guest).", "guest's nearest atoms' distances, Å": {"Al": [2.59, 2.59, 2.6, 2.6, 2.6, 2.6, 2.6], "Pt": [2.91, 2.92, 2.92, 2.98, 2.99, 2.99]}, "guest's Bader charge, e": -1.9, "guest's Bader volume, Å³": 23.5, "guest's moment, μB": 0.0, "relaxation volume, Å³": -7.9, "atoms around the guest (x y z from it, Å)": "Al 1.49 -1.51 1.50; Al -1.51 1.49 1.50; Al 1.52 1.52 1.46; Al -1.50 -1.50 -1.50; Al 1.50 -1.49 -1.51; Al -1.49 1.50 -1.51; Al 1.51 1.51 -1.50; Pt -0.02 -0.02 2.91; Pt -0.04 -2.92 0.04; Pt -2.92 -0.04 0.04; Pt 0.01 0.01 -2.98; Pt 2.99 -0.02 -0.01; Pt -0.02 2.99 -0.01"}, "the highest saddle, in r²SCAN": {"on a hop in which": "the guest moves 2.47 Å", "guest's nearest atoms' distances, Å": {"Pt": [2.5, 2.51, 2.55], "Al": [2.67, 2.68, 3.2, 3.22]}, "guest's Bader charge, e": 0.01, "guest's Bader volume, Å³": 22.6, "guest's moment, μB": 1.56, "relaxation volume, Å³": -2.0, "guest's moment in the other methods, μB": {"PBEsol": 0.0, "RPBE": 0.3, "optB86b-vdW": 0.0}, "atoms around the guest (x y z from it, Å)": "Pt -0.99 0.73 2.18; Pt 2.18 0.74 -1.00; Pt -0.89 -2.21 -0.90; Al -2.49 -0.78 0.58; Al 0.59 -0.78 -2.50; Al -2.34 2.13 0.51; Al 0.52 2.13 -2.35; Al -2.40 -0.75 -2.41"}, "path": {"about": "Energies here are r²SCAN's with the quicker settings, over form A, which is the lowest with the final ones. These hops can be repeated without end, and each round advances the guest by 2.09 Å along [1 0 1] on average.", "forms": {"A": {"energy, eV": 0.0, "form": "The guest lies off the sites, 2.54 Å from the nearest. Empty sites: Al (2.5 Å from the guest), Al (6.4 Å from the guest)."}, "B": {"energy, eV": 0.05, "form": "The guest lies off the sites, 2.51 Å from the nearest. Empty sites: Al (2.5 Å from the guest), Al (4.9 Å from the guest)."}, "C": {"energy, eV": 0.11, "form": "The guest lies off the sites, 2.53 Å from the nearest. Empty sites: Al (2.5 Å from the guest), Al (4.9 Å from the guest)."}, "D": {"energy, eV": 0.26, "form": "The guest lies off the sites, 2.48 Å from the nearest. Empty sites: Al (2.5 Å from the guest), Al (2.5 Å from the guest)."}, "E": {"energy, eV": 0.63, "form": "The guest is on a site of Al, 0.01 Å from its centre. Empty site: Al (2.9 Å from the guest)."}}, "hops": [{"from": "A", "to": "B", "in which": "an atom of Al moves 2.92 Å", "top, eV": 1.07}, {"from": "B", "to": "C", "in which": "an atom of Al moves 2.94 Å", "top, eV": 1.04}, {"from": "C", "to": "D", "in which": "an atom of Al moves 2.85 Å", "top, eV": 1.24}, {"from": "D", "to": "E", "in which": "the guest moves 2.47 Å", "top, eV": 2.38}, {"from": "E", "to": "D", "in which": "the guest moves 2.47 Å", "top, eV": 2.38}, {"from": "D", "to": "C", "in which": "an atom of Al moves 2.85 Å", "top, eV": 1.24}, {"from": "C", "to": "B", "in which": "an atom of Al moves 2.94 Å", "top, eV": 1.04}, {"from": "B", "to": "A", "in which": "an atom of Al moves 2.92 Å", "top, eV": 1.07}]}, "notes_on_the_results": {"doubts": ["The final run for the highest saddle fell 0.06 eV into another electronic or magnetic state, and the atoms weren't relaxed again."]}, "run_times": ["r²SCAN relaxation of the perfect supercell, in our DFT code (96 atoms): 54 s on 16 vCPUs (Intel Xeon).", "r²SCAN single points at the full cutoff, on the fine mesh with a search for lower electronic states, and on the coarse mesh, in our DFT code, 8 runs (95 to 96 atoms): 28 to 38 s each on one H100.", "single points in PBEsol, RPBE, optB86b-vdW, in our DFT code, 4 runs (95 to 96 atoms): 11 to 51 s each on one H100.", "relaxations of a reference crystal or molecule in each functional, in our DFT code, 8 runs (1 to 3 atoms): 6 to 21 s each on 8 vCPUs (AMD EPYC).", "a search for forms and paths with the learned potential PET-OMat-S 1.0, which only proposes structures (95 atoms): 1,001 s on 8 vCPUs (Intel Xeon).", "a stretch of the search for the lowest path, which is many r²SCAN relaxations and elastic bands, in our DFT code (95 atoms): 485 s on one H100.", "a search for single sites' forms with the learned potential PET-OMat-S 1.0, which only proposes structures, 2 runs (95 to 96 atoms): 52 to 190 s each on 4 vCPUs (AMD EPYC, Intel Xeon).", "r²SCAN relaxations of one site, in our DFT code, 2 runs (95 to 96 atoms): 23 to 86 s each on 8 vCPUs (AMD EPYC, AMD EPYC 9755)."]}